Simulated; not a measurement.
{"series": "A free film of monoclinic (P2₁/c) HfO2 with (-111) faces, 6 layers of cations thick, at its crystal's own lattice, with both faces ended alike, doped with 1 × (2 La for Hf and 1 O vacancy) in the cell", "what_changes": "the ending", "about": "These values are gathered from the members' own records, and the series may have further members that aren't given here. A pair of members is compared in the methods that have both. The methods disagree on it if two put it in opposite orders, each by more than any stated margin, and it's otherwise too close to tell if one is within that margin. Signs are counted likewise. A percentage is null where the mean size is within the margin. Agreement between methods doesn't show that they're right.", "quantities": [{"quantity": "the segregation energy from the middle to the top layer, in eV for each atom of the first-named dopant", "methods_and_checks": ["Single points, in VASP unless another code is named, on r²SCAN+rVV10 structures that the learned potential PET-MAD searched, at 0 K with static nuclei. One-shot HSE06 is HSE06's energy and levels on r²SCAN+rVV10's orbitals, without self-consistency. Each member is in the lowest form that was found to keep its phase and its dopants' depth, and their sites in those needn't be alike. r²SCAN+rVV10's segregation energies, against 4 estimated from annealed surfaces (Y in ZrO2 and Al2O3, Ca in MgO and Mg in Al2O3): 143% off on average (our mark is 50%), and 3 are too large in size; 4 of 4 have the right sign. This missed our marks. Their trends across dopants, and the solution energies, are unchecked. A search with twice the effort, from another seed, found a lower form, by over 0.05 eV a cell, in 3 of 35 of the dopants' depths that keep their phase. The largest gain was 1.05 eV a cell, or 70% of their mean solution energy."], "members": [{"member": "bare", "note": "Its record lists doubts. With the dopants in the second layer, the O vacancy has ended at or partly at the top face, so the values there include its own segregation.", "r²SCAN+rVV10": -1.635, "r²SCAN": -1.64, "PBEsol": -1.53, "LDA": -1.558, "one-shot HSE06": -1.645}, {"member": "2 × (H2O taken up) on each face", "note": "Its record lists doubts.", "r²SCAN+rVV10": -1.213, "r²SCAN": -1.231, "PBEsol": -1.135, "LDA": -1.115, "one-shot HSE06": -1.25}], "agreement": {"margin": 0.03, "all methods": {"on_each_member's_sign": {"agree": 2, "disagree": 0}, "on_each_pair's_order": {"agree": 1, "disagree": 0}}, "r²SCAN against r²SCAN+rVV10": {"on_each_member's_sign": {"agree": 2, "disagree": 0}, "on_each_pair's_order": {"agree": 1, "disagree": 0}, "mean_difference": -0.0115, "mean_absolute_difference_as_percent_of_the_mean_size": 0.8, "mean_absolute_difference_in_changes_between_members_as_percent_of_their_mean_size": 3.1}, "PBEsol against r²SCAN+rVV10": {"on_each_member's_sign": {"agree": 2, "disagree": 0}, "on_each_pair's_order": {"agree": 1, "disagree": 0}, "mean_difference": 0.0915, "mean_absolute_difference_as_percent_of_the_mean_size": 6.4, "mean_absolute_difference_in_changes_between_members_as_percent_of_their_mean_size": 6.4}, "LDA against r²SCAN+rVV10": {"on_each_member's_sign": {"agree": 2, "disagree": 0}, "on_each_pair's_order": {"agree": 1, "disagree": 0}, "mean_difference": 0.0875, "mean_absolute_difference_as_percent_of_the_mean_size": 6.1, "mean_absolute_difference_in_changes_between_members_as_percent_of_their_mean_size": 5.0}, "one-shot HSE06 against r²SCAN+rVV10": {"on_each_member's_sign": {"agree": 2, "disagree": 0}, "on_each_pair's_order": {"agree": 1, "disagree": 0}, "mean_difference": -0.0235, "mean_absolute_difference_as_percent_of_the_mean_size": 1.7, "mean_absolute_difference_in_changes_between_members_as_percent_of_their_mean_size": 6.4}}}, {"quantity": "the segregation energy from the middle to the second layer, in eV for each atom of the first-named dopant", "methods_and_checks": ["Single points, in VASP unless another code is named, on r²SCAN+rVV10 structures that the learned potential PET-MAD searched, at 0 K with static nuclei. One-shot HSE06 is HSE06's energy and levels on r²SCAN+rVV10's orbitals, without self-consistency. Each member is in the lowest form that was found to keep its phase and its dopants' depth, and their sites in those needn't be alike. r²SCAN+rVV10's segregation energies, against 4 estimated from annealed surfaces (Y in ZrO2 and Al2O3, Ca in MgO and Mg in Al2O3): 143% off on average (our mark is 50%), and 3 are too large in size; 4 of 4 have the right sign. This missed our marks. Their trends across dopants, and the solution energies, are unchecked. A search with twice the effort, from another seed, found a lower form, by over 0.05 eV a cell, in 3 of 35 of the dopants' depths that keep their phase. The largest gain was 1.05 eV a cell, or 70% of their mean solution energy."], "members": [{"member": "bare", "note": "Its record lists doubts. With the dopants in the second layer, the O vacancy has ended at or partly at the top face, so the values there include its own segregation.", "r²SCAN+rVV10": -0.342, "r²SCAN": -0.304, "PBEsol": -0.336, "LDA": -0.432, "one-shot HSE06": -0.332}, {"member": "2 × (H2O taken up) on each face", "note": "Its record lists doubts.", "r²SCAN+rVV10": -0.146, "r²SCAN": -0.17, "PBEsol": -0.21, "LDA": -0.233, "one-shot HSE06": -0.227}], "agreement": {"margin": 0.03, "all methods": {"on_each_member's_sign": {"agree": 2, "disagree": 0}, "on_each_pair's_order": {"agree": 1, "disagree": 0}}, "r²SCAN against r²SCAN+rVV10": {"on_each_member's_sign": {"agree": 2, "disagree": 0}, "on_each_pair's_order": {"agree": 1, "disagree": 0}, "mean_difference": 0.007, "mean_absolute_difference_as_percent_of_the_mean_size": 12.7, "mean_absolute_difference_in_changes_between_members_as_percent_of_their_mean_size": 31.6}, "PBEsol against r²SCAN+rVV10": {"on_each_member's_sign": {"agree": 2, "disagree": 0}, "on_each_pair's_order": {"agree": 1, "disagree": 0}, "mean_difference": -0.029, "mean_absolute_difference_as_percent_of_the_mean_size": 14.3, "mean_absolute_difference_in_changes_between_members_as_percent_of_their_mean_size": 35.7}, "LDA against r²SCAN+rVV10": {"on_each_member's_sign": {"agree": 2, "disagree": 0}, "on_each_pair's_order": {"agree": 1, "disagree": 0}, "mean_difference": -0.0885, "mean_absolute_difference_as_percent_of_the_mean_size": 36.3, "mean_absolute_difference_in_changes_between_members_as_percent_of_their_mean_size": 1.5}, "one-shot HSE06 against r²SCAN+rVV10": {"on_each_member's_sign": {"agree": 2, "disagree": 0}, "on_each_pair's_order": {"agree": 1, "disagree": 0}, "mean_difference": -0.0355, "mean_absolute_difference_as_percent_of_the_mean_size": 18.6, "mean_absolute_difference_in_changes_between_members_as_percent_of_their_mean_size": 46.4}}}, {"quantity": "the segregation energy from the second to the top layer, in eV for each atom of the first-named dopant", "methods_and_checks": ["Single points, in VASP unless another code is named, on r²SCAN+rVV10 structures that the learned potential PET-MAD searched, at 0 K with static nuclei. One-shot HSE06 is HSE06's energy and levels on r²SCAN+rVV10's orbitals, without self-consistency. Each member is in the lowest form that was found to keep its phase and its dopants' depth, and their sites in those needn't be alike. r²SCAN+rVV10's segregation energies, against 4 estimated from annealed surfaces (Y in ZrO2 and Al2O3, Ca in MgO and Mg in Al2O3): 143% off on average (our mark is 50%), and 3 are too large in size; 4 of 4 have the right sign. This missed our marks. Their trends across dopants, and the solution energies, are unchecked. A search with twice the effort, from another seed, found a lower form, by over 0.05 eV a cell, in 3 of 35 of the dopants' depths that keep their phase. The largest gain was 1.05 eV a cell, or 70% of their mean solution energy."], "members": [{"member": "bare", "note": "Its record lists doubts. With the dopants in the second layer, the O vacancy has ended at or partly at the top face, so the values there include its own segregation.", "r²SCAN+rVV10": -1.293, "r²SCAN": -1.335, "PBEsol": -1.194, "LDA": -1.126, "one-shot HSE06": -1.314}, {"member": "2 × (H2O taken up) on each face", "note": "Its record lists doubts.", "r²SCAN+rVV10": -1.067, "r²SCAN": -1.061, "PBEsol": -0.925, "LDA": -0.881, "one-shot HSE06": -1.023}], "agreement": {"margin": 0.03, "all methods": {"on_each_member's_sign": {"agree": 2, "disagree": 0}, "on_each_pair's_order": {"agree": 1, "disagree": 0}}, "r²SCAN against r²SCAN+rVV10": {"on_each_member's_sign": {"agree": 2, "disagree": 0}, "on_each_pair's_order": {"agree": 1, "disagree": 0}, "mean_difference": -0.018, "mean_absolute_difference_as_percent_of_the_mean_size": 2.0, "mean_absolute_difference_in_changes_between_members_as_percent_of_their_mean_size": 21.2}, "PBEsol against r²SCAN+rVV10": {"on_each_member's_sign": {"agree": 2, "disagree": 0}, "on_each_pair's_order": {"agree": 1, "disagree": 0}, "mean_difference": 0.12, "mean_absolute_difference_as_percent_of_the_mean_size": 10.2, "mean_absolute_difference_in_changes_between_members_as_percent_of_their_mean_size": 19.0}, "LDA against r²SCAN+rVV10": {"on_each_member's_sign": {"agree": 2, "disagree": 0}, "on_each_pair's_order": {"agree": 1, "disagree": 0}, "mean_difference": 0.176, "mean_absolute_difference_as_percent_of_the_mean_size": 15.0, "mean_absolute_difference_in_changes_between_members_as_percent_of_their_mean_size": 8.4}, "one-shot HSE06 against r²SCAN+rVV10": {"on_each_member's_sign": {"agree": 2, "disagree": 0}, "on_each_pair's_order": {"agree": 1, "disagree": 0}, "mean_difference": 0.0115, "mean_absolute_difference_as_percent_of_the_mean_size": 2.8, "mean_absolute_difference_in_changes_between_members_as_percent_of_their_mean_size": 28.8}}}, {"quantity": "the solution energy in the middle, against the dopants' and the host's own compounds, in eV for each atom of the first-named dopant", "methods_and_checks": ["Single points, in VASP unless another code is named, on r²SCAN+rVV10 structures that the learned potential PET-MAD searched, at 0 K with static nuclei. One-shot HSE06 is HSE06's energy and levels on r²SCAN+rVV10's orbitals, without self-consistency. Each member is in the lowest form that was found to keep its phase and its dopants' depth, and their sites in those needn't be alike. r²SCAN+rVV10's segregation energies, against 4 estimated from annealed surfaces (Y in ZrO2 and Al2O3, Ca in MgO and Mg in Al2O3): 143% off on average (our mark is 50%), and 3 are too large in size; 4 of 4 have the right sign. This missed our marks. Their trends across dopants, and the solution energies, are unchecked. A search with twice the effort, from another seed, found a lower form, by over 0.05 eV a cell, in 3 of 35 of the dopants' depths that keep their phase. The largest gain was 1.05 eV a cell, or 70% of their mean solution energy."], "members": [{"member": "bare", "note": "Its record lists doubts. With the dopants in the second layer, the O vacancy has ended at or partly at the top face, so the values there include its own segregation.", "r²SCAN+rVV10": 1.098, "r²SCAN": 1.123, "PBEsol": 0.997, "LDA": 0.92, "one-shot HSE06": 1.082}, {"member": "2 × (H2O taken up) on each face", "note": "Its record lists doubts.", "r²SCAN+rVV10": 1.065, "r²SCAN": 1.093, "PBEsol": 0.961, "LDA": 0.882, "one-shot HSE06": 1.061}], "agreement": {"margin": 0.03, "all methods": {"on_each_member's_sign": {"agree": 2, "disagree": 0}, "on_each_pair's_order": {"agree": 0, "disagree": 0, "too_close_to_tell": 1}}, "r²SCAN against r²SCAN+rVV10": {"on_each_member's_sign": {"agree": 2, "disagree": 0}, "on_each_pair's_order": {"agree": 0, "disagree": 0, "too_close_to_tell": 1}, "mean_difference": 0.0265, "mean_absolute_difference_as_percent_of_the_mean_size": 2.5, "mean_absolute_difference_in_changes_between_members_as_percent_of_their_mean_size": 9.1}, "PBEsol against r²SCAN+rVV10": {"on_each_member's_sign": {"agree": 2, "disagree": 0}, "on_each_pair's_order": {"agree": 1, "disagree": 0}, "mean_difference": -0.103, "mean_absolute_difference_as_percent_of_the_mean_size": 9.5, "mean_absolute_difference_in_changes_between_members_as_percent_of_their_mean_size": 9.1}, "LDA against r²SCAN+rVV10": {"on_each_member's_sign": {"agree": 2, "disagree": 0}, "on_each_pair's_order": {"agree": 1, "disagree": 0}, "mean_difference": -0.18, "mean_absolute_difference_as_percent_of_the_mean_size": 16.7, "mean_absolute_difference_in_changes_between_members_as_percent_of_their_mean_size": 15.2}, "one-shot HSE06 against r²SCAN+rVV10": {"on_each_member's_sign": {"agree": 2, "disagree": 0}, "on_each_pair's_order": {"agree": 0, "disagree": 0, "too_close_to_tell": 1}, "mean_difference": -0.01, "mean_absolute_difference_as_percent_of_the_mean_size": 0.9, "mean_absolute_difference_in_changes_between_members_as_percent_of_their_mean_size": 36.4}}}, {"quantity": "the solution energy in the top layer, against the dopants' and the host's own compounds, in eV for each atom of the first-named dopant", "methods_and_checks": ["Single points, in VASP unless another code is named, on r²SCAN+rVV10 structures that the learned potential PET-MAD searched, at 0 K with static nuclei. One-shot HSE06 is HSE06's energy and levels on r²SCAN+rVV10's orbitals, without self-consistency. Each member is in the lowest form that was found to keep its phase and its dopants' depth, and their sites in those needn't be alike. r²SCAN+rVV10's segregation energies, against 4 estimated from annealed surfaces (Y in ZrO2 and Al2O3, Ca in MgO and Mg in Al2O3): 143% off on average (our mark is 50%), and 3 are too large in size; 4 of 4 have the right sign. This missed our marks. Their trends across dopants, and the solution energies, are unchecked. A search with twice the effort, from another seed, found a lower form, by over 0.05 eV a cell, in 3 of 35 of the dopants' depths that keep their phase. The largest gain was 1.05 eV a cell, or 70% of their mean solution energy."], "members": [{"member": "bare", "note": "Its record lists doubts. With the dopants in the second layer, the O vacancy has ended at or partly at the top face, so the values there include its own segregation.", "r²SCAN+rVV10": -0.537, "r²SCAN": -0.517, "PBEsol": -0.533, "LDA": -0.638, "one-shot HSE06": -0.563}, {"member": "2 × (H2O taken up) on each face", "note": "Its record lists doubts.", "r²SCAN+rVV10": -0.148, "r²SCAN": -0.138, "PBEsol": -0.174, "LDA": -0.233, "one-shot HSE06": -0.189}], "agreement": {"margin": 0.03, "all methods": {"on_each_member's_sign": {"agree": 2, "disagree": 0}, "on_each_pair's_order": {"agree": 1, "disagree": 0}}, "r²SCAN against r²SCAN+rVV10": {"on_each_member's_sign": {"agree": 2, "disagree": 0}, "on_each_pair's_order": {"agree": 1, "disagree": 0}, "mean_difference": 0.015, "mean_absolute_difference_as_percent_of_the_mean_size": 4.4, "mean_absolute_difference_in_changes_between_members_as_percent_of_their_mean_size": 2.6}, "PBEsol against r²SCAN+rVV10": {"on_each_member's_sign": {"agree": 2, "disagree": 0}, "on_each_pair's_order": {"agree": 1, "disagree": 0}, "mean_difference": -0.011, "mean_absolute_difference_as_percent_of_the_mean_size": 4.4, "mean_absolute_difference_in_changes_between_members_as_percent_of_their_mean_size": 7.7}, "LDA against r²SCAN+rVV10": {"on_each_member's_sign": {"agree": 2, "disagree": 0}, "on_each_pair's_order": {"agree": 1, "disagree": 0}, "mean_difference": -0.093, "mean_absolute_difference_as_percent_of_the_mean_size": 27.2, "mean_absolute_difference_in_changes_between_members_as_percent_of_their_mean_size": 4.1}, "one-shot HSE06 against r²SCAN+rVV10": {"on_each_member's_sign": {"agree": 2, "disagree": 0}, "on_each_pair's_order": {"agree": 1, "disagree": 0}, "mean_difference": -0.0335, "mean_absolute_difference_as_percent_of_the_mean_size": 9.8, "mean_absolute_difference_in_changes_between_members_as_percent_of_their_mean_size": 3.9}}}, {"quantity": "the change in the top's vacuum level over the bottom's, with the dopants in the top layer, in eV", "methods_and_checks": [{"for": ["bare"], "about": "Single points, in VASP unless another code is named, on r²SCAN+rVV10 structures that the learned potential PET-MAD searched, at 0 K with static nuclei. One-shot HSE06 is HSE06's energy and levels on r²SCAN+rVV10's orbitals, without self-consistency. Each member is in the lowest form that was found to keep its phase and its dopants' depth, and their sites in those needn't be alike. It hasn't been checked against measurements. A search with twice the effort, from another seed, found a lower form, by over 0.05 eV a cell, in 3 of 35 of the dopants' depths that keep their phase. The largest gain was 1.05 eV a cell, or 70% of their mean solution energy. A doped film often has several nearly tied forms, and which is lowest can change the vacuum's step by 1 eV, or as much as its whole size."}, {"for": ["2 × (H2O taken up) on each face"], "about": "Single points, in VASP unless another code is named, on r²SCAN+rVV10 structures that the learned potential PET-MAD searched, at 0 K with static nuclei. One-shot HSE06 is HSE06's energy and levels on r²SCAN+rVV10's orbitals, without self-consistency. Each member is in the lowest form that was found to keep its phase and its dopants' depth, and their sites in those needn't be alike. It hasn't been checked against measurements. A search with twice the effort, from another seed, found a lower form, by over 0.05 eV a cell, in 3 of 35 of the dopants' depths that keep their phase. The largest gain was 1.05 eV a cell, or 70% of their mean solution energy. With hydrogen on the faces, the levels depend on which of several nearly tied arrangements is lowest. In 33 of our first 94 watered films with several forms, those within 0.1 eV of each other differed by over 0.5 eV in the vacuum's step, and by up to 1.9 eV, or 30% of an ionisation energy. A doped film often has several nearly tied forms, and which is lowest can change the vacuum's step by 1 eV, or as much as its whole size."}], "members": [{"member": "bare", "note": "Its record lists doubts. With the dopants in the second layer, the O vacancy has ended at or partly at the top face, so the values there include its own segregation.", "r²SCAN+rVV10": -1.67, "r²SCAN": -1.68, "PBEsol": -1.61, "LDA": -1.63}, {"member": "2 × (H2O taken up) on each face", "note": "Its record lists doubts.", "r²SCAN+rVV10": -0.29, "r²SCAN": -0.3, "PBEsol": -0.27, "LDA": -0.25}], "agreement": {"margin": 0.05, "all methods": {"on_each_member's_sign": {"agree": 2, "disagree": 0}, "on_each_pair's_order": {"agree": 1, "disagree": 0}}, "r²SCAN against r²SCAN+rVV10": {"on_each_member's_sign": {"agree": 2, "disagree": 0}, "on_each_pair's_order": {"agree": 1, "disagree": 0}, "mean_difference": -0.01, "mean_absolute_difference_as_percent_of_the_mean_size": 1.0, "mean_absolute_difference_in_changes_between_members_as_percent_of_their_mean_size": 0.0}, "PBEsol against r²SCAN+rVV10": {"on_each_member's_sign": {"agree": 2, "disagree": 0}, "on_each_pair's_order": {"agree": 1, "disagree": 0}, "mean_difference": 0.04, "mean_absolute_difference_as_percent_of_the_mean_size": 4.1, "mean_absolute_difference_in_changes_between_members_as_percent_of_their_mean_size": 2.9}, "LDA against r²SCAN+rVV10": {"on_each_member's_sign": {"agree": 2, "disagree": 0}, "on_each_pair's_order": {"agree": 1, "disagree": 0}, "mean_difference": 0.04, "mean_absolute_difference_as_percent_of_the_mean_size": 4.1, "mean_absolute_difference_in_changes_between_members_as_percent_of_their_mean_size": 0.0}}}]}